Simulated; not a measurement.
{"formula": "Cr2Pt6B", "space_group": "Fm-3m", "property": "plasma frequency and Fermi velocity", "method": {"name": "r²SCAN", "program": "The DFT code and BoltzTraP2 26.3.1", "known_error": "In our tests on 28 metals, its plasma frequencies missed the measured ones by 13% in the median and were mostly too high, most of all in the magnets Fe and FeSn, at 1.7 and 2.6 times the measured."}, "notes": ["BoltzTraP2 interpolated the bands from 2456 irreducible k-points. The sums over the Fermi surface are at 300 K, without spin–orbit coupling. The plasma frequency is Drude's, unscreened. All electrons are taken to have one mean free path λ, which isn't calculated. Correlations that make electrons heavier are left out.", "These are the figures of the magnetic order that is given, and can change much with that order.", "The remaining notes are on the crystal's structure and ground state.", "r²SCAN puts the magnetic metals Cr, Fe and Co too low in energy beside many of their compounds, so one that has been made can seem unstable, most of all where that element is among its competing phases.", "r²SCAN can give a metal moments that are too large, or that the real one lacks, and can choose the wrong order."], "values": {"plasma_frequency_eV": 4.03, "rms_fermi_velocity_1e5_m_per_s": 3.28, "resistivity_times_mean_free_path_1e-16_ohm_m2": 11.7, "spin_polarisation_of_current_percent": 51}, "structure": {"cell": {"a": 8.049}, "sites": [["Cr", "8c", 0.25, 0.25, 0.25], ["Pt", "24e", 0.2574, 0, 0], ["B", "4a", 0, 0, 0]], "relaxed_in": "r²SCAN", "starting_structure": "a calculated one from the Alexandria database"}, "ground_state": {"method": "r²SCAN", "program": "dft", "energy_above_hull_meV_per_atom": 33, "magnetic_order": "ferromagnetic"}, "notes_on_the_results": {"notes": ["The mean plasma frequency is 3.50 eV for the majority spin and 2.00 eV for the minority spin, which add in squares. In these sums the two spins have 0.67 and 0.17 states per eV and atom, with root-mean-square velocities of 3.18 and 3.66 × 10⁵ m/s. With one relaxation time, the current's spin polarisation is 51%, in favour of the majority spin."]}, "run_times": {"this_property": ["r²SCAN single point with band energies (9 atoms, 9×9×9 k-mesh, bands at 29 k-points, spin-polarised): 24 s on 4 vCPUs (AMD EPYC).", "r²SCAN single point with band energies, 15 runs (9 atoms, 9×9×9 k-mesh, spin-polarised): from 11 s (bands at 72 k-points) to 25 s (bands at 320 k-points) on 16 vCPUs (AMD EPYC), summing to 4.7 min.", "BoltzTraP2, band interpolation and Boltzmann transport, 6 runs (9 atoms, 33 bands): from 15 s (145 irreducible k-points) to 1.8 min (2,456 irreducible k-points) on 4 vCPUs (Intel Xeon), summing to 3.6 min.", "Together these used 91 vCPU-minutes."]}}